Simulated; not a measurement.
{"formula": "BaCaMgBi2", "space_group": "Cmc2_1", "property": "Seebeck coefficient against doping and temperature", "of": {"carriers": "electrons"}, "method": {"name": "Boltzmann equation at a constant relaxation time, on r²SCAN's bands with spin–orbit coupling and without rVV10", "program": "The DFT code and BoltzTraP2 26.3.1", "known_error": "In our tests on six undoped semimetals at 300 K, it had the wrong sign in four, and missed the measured coefficients by 9 to 177 μV/K. In later tests with the DFT code on ScAs and WSi₂, whose bands overlap by over 1 eV, it had the right signs, and missed their small coefficients by up to 7 μV/K. In our tests on 18 doped crystals with gaps under 1 eV in r²SCAN, it missed 76 measured coefficients by 24 μV/K in the median, and nine in ten by under 100. Our checks add no k-points between the lines that a note describes, so a value can occasionally be off by several times what they show, above all where many bands cross near an edge, as in a supercell."}, "notes": ["Each mass is that of one parabolic band with as many electrons and the same conductivity or Seebeck coefficient. Those are of the electrons alone, and count the undoped crystal's own among them.", "The values without an axis are for grains of all orientations side by side.", "While one sign of carrier conducts, the coefficient depends on how the relaxation time changes with energy, and not on its length. The second set of values has scattering in proportion to the density of states, which in doped crystals missed measurements by more, nearly always falling short, and sometimes had the wrong sign.", "Doping only moves the Fermi level in the static crystal's bands, which is crude at 10²¹ per cm³. Phonon drag and polarons are left out, and whether the crystal can be so doped or so heated isn't calculated.", "The remaining notes are on the crystal's structure and ground state.", "Without spin–orbit coupling, the gap in r²SCAN+rVV10 of a compound of Pb, Bi or Po can be far wider than the real one, as it is in PbTe and Bi₂Te₃.", "With spin–orbit coupling a gap in r²SCAN+rVV10 is usually too narrow, so it needn't be nearer the real one than the gap without."], "caution": "Some of these results are doubtful; see the notes after them.", "values": {"net_doping_per_cm3": [1e+18, 1e+19, 1e+20, 1e+21], "seebeck_coefficient_microvolt_per_K": {"300 K": [-88, -184, -59, null], "600 K": [-17, -133, -112, -51], "900 K": [-17, -68, -151, -75]}, "seebeck_coefficient_with_scattering_by_density_of_states_microvolt_per_K": {"300 K": [57, -127, -29, null], "600 K": [52, -23, -56, 21], "900 K": [27, 7, -62, 22]}, "seebeck_coefficient_by_axis_microvolt_per_K": {"a": {"300 K": [-260, -190, -59, null], "600 K": [-179, -217, -113, -46], "900 K": [-151, -180, -157, -64]}, "b": {"300 K": [-27, -182, -60, null], "600 K": [55, -81, -110, null], "900 K": [66, 14, -137, -90]}, "c": {"300 K": [140, -158, -56, null], "600 K": [140, 40, -110, -72], "900 K": [120, 87, -133, -104]}}, "conductivity_over_relaxation_time_1e18_per_ohm_m_s": {"300 K": [0.23, 0.91, 7.9, null], "600 K": [1.1, 1.3, 7.5, 39], "900 K": [2.5, 2.6, 6.9, 38]}, "conductivity_over_relaxation_time_by_axis_1e18_per_ohm_m_s": {"a": {"300 K": [0.36, 2.0, 17, null], "600 K": [1.5, 2.5, 16, 83], "900 K": [3.5, 4.1, 15, 77]}, "b": {"300 K": [0.098, 0.33, 3.0, null], "600 K": [0.53, 0.56, 2.8, null], "900 K": [1.2, 1.2, 2.6, 12]}, "c": {"300 K": [0.24, 0.44, 3.6, null], "600 K": [1.3, 1.0, 3.4, 24], "900 K": [2.7, 2.4, 3.4, 23]}}, "undoped_seebeck_coefficient_microvolt_per_K": {"300 K": 31, "600 K": 0, "900 K": -11}, "undoped_seebeck_coefficient_with_scattering_by_density_of_states_microvolt_per_K": {"300 K": 123, "600 K": 58, "900 K": 29}, "undoped_seebeck_coefficient_by_axis_microvolt_per_K": {"a": {"300 K": -202, "600 K": -168, "900 K": -147}, "b": {"300 K": 91, "600 K": 71, "900 K": 71}, "c": {"300 K": 200, "600 K": 147, "900 K": 123}}, "undoped_conductivity_over_relaxation_time_1e18_per_ohm_m_s": {"300 K": 0.23, "600 K": 1.1, "900 K": 2.5}, "undoped_conductivity_over_relaxation_time_by_axis_1e18_per_ohm_m_s": {"a": {"300 K": 0.26, "600 K": 1.4, "900 K": 3.4}, "b": {"300 K": 0.1, "600 K": 0.54, "900 K": 1.2}, "c": {"300 K": 0.32, "600 K": 1.4, "900 K": 2.7}}, "undoped_carriers_of_each_sign_per_cm3": {"300 K": 9.8e+17, "600 K": 5.9e+18, "900 K": 1.6e+19}, "fermi_level_above_the_conduction_band_bottom_eV": {"300 K": [-0.04, 0.02, 0.17, null], "600 K": [-0.05, -0.01, 0.15, 0.49], "900 K": [-0.06, -0.04, 0.12, 0.46]}, "conductivity_mass_in_electron_masses": {"300 K": [0.31, 0.32, 0.36, null], "600 K": [0.34, 0.34, 0.38, 0.72], "900 K": [0.38, 0.38, 0.42, 0.75]}, "seebeck_mass_in_electron_masses": {"300 K": [0.42, 0.42, 0.43, null], "600 K": [0.43, 0.43, 0.45, 0.86], "900 K": [0.47, 0.47, 0.5, 0.86]}, "highest_power_factor_over_relaxation_time_1e10_W_per_m_K2_s": {"300 K": 3.5, "600 K": 10, "900 K": 21}, "doping_at_that_power_factor_per_cm3": {"300 K": 2e+19, "600 K": 8e+20, "900 K": 8e+20}, "seebeck_coefficient_at_that_power_factor_microvolt_per_K": {"300 K": -129, "600 K": -56, "900 K": -80}, "with_a_coefficient_of_at_least_100_microvolt_per_K": {"highest_power_factor_over_relaxation_time_1e10_W_per_m_K2_s": {"600 K": 9.4, "900 K": 20}, "doping_at_that_power_factor_per_cm3": {"600 K": 9e+19, "900 K": 4e+20}, "seebeck_coefficient_at_that_power_factor_microvolt_per_K": {"600 K": -116, "900 K": -101}}, "gap_of_these_bands_eV": 0.07}, "structure": {"cell": {"a": 4.859, "b": 18.966, "c": 7.509}, "sites": [["Ba", "4a", 0, 0.1978, 0], ["Ca", "4a", 0, 0.0195, 0.2917], ["Mg", "4a", 0, 0.4067, 0.1185], ["Bi", "4a", 0, 0.1655, 0.5151], ["Bi", "4a", 0, 0.4406, 0.5102]], "relaxed_in": "r²SCAN+rVV10", "starting_structure": "a calculated one from the Open Quantum Materials Database"}, "ground_state": {"method": "r²SCAN+rVV10", "program": "dft", "energy_above_hull_meV_per_atom": 0, "magnetic_order": "none"}, "notes_on_the_results": {"notes": ["The undoped crystal's own electrons and holes change the coefficient by 10 μV/K or more up to 10¹⁸ per cm³ at 300 K, up to 10¹⁹ at 600 K and up to 10²⁰ at 900 K, and the second set's often at heavier doping and lower temperature too. Those values hang on the gap, and on giving electrons and holes the same relaxation time. r²SCAN usually makes a gap too narrow. HSE06 gives these bands a gap of 0.11 eV.", "The bands have a gap of 0.07 eV, against a gap of 0.49 eV without spin–orbit coupling. A narrow gap or an overlap can change much with the method, and these results with it.", "Within 0.3 eV of their bottom, the conduction bands have minima at the zone-boundary point k = (0, 1, 0) (one valley). Here k is in the reciprocal axes of the conventional cell. Valleys with a barrier of under 15 meV between them count as one. Where two bands cross, the interpolation can make the crossing look like a valley.", "The sums count the calculated bands' states within 1.2 eV of the band edges, with BoltzTraP2's limit on the Fermi function's argument (fd._FD_XMAX) set to 60. For the second set, our script finds the mean squared velocity at each energy in bins of 0.005 meV, on up to eight randomly shifted k-meshes.", "BoltzTraP2 interpolated the bands from 344 k-points that symmetry leaves distinct, and misses further points near the edges by about 1 meV. The crystal's lattice planes lie up to 9.5 Å apart, so each k-point near a band edge was put on a line of 16 across the zone, at right angles to those planes. As a check, the sums were repeated with lines of half as many, and with a Fourier series that is smoother from one line to the next, and on a coarser mesh of the interpolated bands, each time with other random shifts. That changes the given tables of Seebeck coefficients and conductivities by 5% or less, with a coefficient's size taken as at least 86 μV/K and at most 500. Any that it changes by over 5%, or doesn't give, is null, as is an axis's coefficient wherever its conductivity is. So is any mass or power factor that rests on one, or itself changes by over 10%, or whose best doping isn't settled.", "The undoped values hang on the gap, and the coefficient above all on the assumption that electrons and holes have the same relaxation time. At 900 K the two sets disagree even in its sign, so the bands alone don't settle it.", "A Seebeck coefficient is also null where the Fermi level would lie over 0.5 eV beyond the gap, which wasn't calculated.", "The highest power factor is sought among the dopings of 10¹⁷ to 10²¹ per cm³ that give the coefficient the carriers' own sign, and leave the Fermi level within 0.5 eV of the gap. At 600 and 900 K its coefficient is under 100 μV/K in size, so the carriers' own conduction of heat would leave a poor thermoelectric."]}, "run_times": {"this_property": ["r²SCAN single point, 2 runs (10 atoms): 16 s (36 k-points) and 23 s (144 k-points) on 4 vCPUs (AMD EPYC).", "r²SCAN single point with band energies (10 atoms, 80 k-points, bands at 102 k-points): 21 s on 16 vCPUs (AMD EPYC).", "r²SCAN single point with band energies, 2 runs (10 atoms, 80 k-points): 23 s (bands at 18 k-points) and 25 s (bands at 14 k-points) on 4 vCPUs (AMD EPYC).", "r²SCAN+SOC single point with band energies, 4 runs (10 atoms, 48 k-points): from 19 s (bands at 18 k-points) to 49 s (bands at 68 k-points) on 16 vCPUs (AMD EPYC), summing to 2.3 min.", "r²SCAN+SOC single point with band energies (10 atoms, 48 k-points, bands at 208 k-points): 2.7 min on 16 vCPUs (Intel Xeon).", "BoltzTraP2, band interpolation and Boltzmann transport, 4 runs (10 atoms, 14 bands): from 20 s to 46 s (both of those: 344 irreducible k-points) on 4 vCPUs (AMD EPYC), summing to 2.0 min.", "BoltzTraP2, band interpolation and search for valleys (10 atoms, 14 bands, 142 irreducible k-points): 8 s on 4 vCPUs (AMD EPYC).", "Together these used 1.7 vCPU-hours."]}}